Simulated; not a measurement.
{"formula": "LaSeF", "space_group": "P6_3/mmc", "property": "point defect", "of": {"defect": "Ni on La's site"}, "method": {"name": "DD-RSH-CAM supercell at one k-point, with the atoms held where r²SCAN left them after a search in PBEsol, and corrected for its size", "program": "VASP 6.6.1, with our DFT code for the band gap and the permittivities, and pydefect 0.10.1 for the correction", "known_error": "Only four levels of V to Ni in semiconductors were checked, which were 0.5 eV from measured ones on average and up to 1.2."}, "notes": ["Charges from +1 to −3 were calculated, in a supercell of 48 atoms whose images lie 11.0 Å apart. There, at one mean-value k-point, away from Γ, VASP relaxed 31 defect structures with PBEsol, and then, with r²SCAN, the best at each charge that the defect held. A relaxation stops, often at its first step in the second functional, once it is predicted to gain under 4 meV more in the first or 8 meV in the second, and that gain is counted. One that runs out of steps may have up to 50 meV left. The size correction (after Kumagai and Oba) uses a static permittivity of 18 to 21 by axis.", "Where Ni has a partly filled d or f shell, its levels are less sure, since its structures and spins come from semilocal functionals, and a hybrid too can misplace such a shell. Much of the conduction-band bottom lies on La, whose 4f levels r²SCAN misplaces, so the defect's levels are less sure than usual.", "Only the nearest neighbours are listed, so longer bonds may be left out.", "In our tests on seven alkali halides, DD-RSH-CAM's gap was within 0.45 eV of the measured one in five, and 0.8 and 1.3 eV too wide in the two fluorides. So this gap may be too wide, and levels may lie nearer one edge or both than is given.", "The remaining notes are on the crystal's structure and ground state.", "The gap in r²SCAN is typically 20 to 30% too narrow, by our tests."], "caution": "Some of these results are doubtful; see the notes after them.", "structure": {"cell": {"a": 4.223, "c": 8.247}, "sites": [["La", "2c", "1/3", "2/3", 0.25], ["Se", "2a", 0, 0, 0], ["F", "2d", "1/3", "2/3", 0.75]], "relaxed_in": "r²SCAN", "starting_structure": "a calculated one from the Materials Project"}, "values": {"host_band_gap_eV": 3.06, "stable_charges": [1, -1], "further_charges_may_be_stable": true, "transition_levels": [{"charges": "+1/-1", "above_valence_band_eV": 0.14, "below_conduction_band_eV": 2.92}]}, "ground_state": {"method": "r²SCAN", "program": "our DFT code", "energy_above_hull_meV_per_atom": 0, "magnetic_order": "none"}, "notes_on_the_results": {"notes": ["VASP then ran DD-RSH-CAM on five of the defect's structures and on the perfect cell, with the atoms held. Those are the states that were stable in r²SCAN or might become so, with any other spin that lay lowest in PBEsol but that neither of the two could hold, and the hybrid hasn't tested any other charge. The valence-band top is the perfect cell's highest level, moved by r²SCAN's step from its k-point to the true top, and the gap of 3.1 eV is DD-RSH-CAM's by our DFT code. DD-RSH-CAM's share of exact exchange falls from 100% at short range to 17% at long range, which is the inverse of the crystal's electronic permittivity, and is half way between at 0.4 Å.", "As the Fermi level rises through the gap, the defect's charge goes from +1 to −1. (+1/−1) lies 0.14 eV above the valence-band top and 2.92 eV below the conduction-band bottom. It takes more than one electron at once, but there the charge 0 lies 0.02 eV higher, so near that a negative U isn't shown.", "Counting from the valence-band top, the study from r²SCAN's energies, in HSE06's gap of 2.6 eV, has (0/−1) at 0.31 eV; (−1/−2) at 2.02 eV. That puts (0/−1) 2.31 eV and (−1/−2) 0.60 eV below HSE06's conduction-band bottom.", "At a charge of −1, with two unpaired electrons and 97% of the atoms' spin on one Ni, it has 3 Se at 2.43 Å and 3 F at 2.74 to 2.84 Å, where La had 3 F at 2.44 Å and 6 Se at 3.19 Å (of which 3 Se are now 4.17 Å away), and lies 1.2 Å off the site. At a charge of +1, with two unpaired electrons and 61% of the atoms' spin on one Ni, it has 1 F at 2.03 Å and 3 Se at 2.34 to 2.40 Å, where La had 3 F at 2.44 Å and 6 Se at 3.19 Å (of which 3 Se are now 3.88 to 4.32 Å away and 2 F are now 3.00 to 3.11 Å away), and lies 1.1 Å off the site.", "At a charge of +1, DD-RSH-CAM leaves a force of 1.2 eV/Å, net of any in the perfect cell, on an atom, so that state might gain up to some tenths of an eV by relaxing.", "The remaining notes are on the crystal's structure and ground state.", "Only estimates put some other structures of this formula higher, so one may still be lower. They rest partly on a stored DFT result in our DFT code's r²SCAN+D4, shifted by a fit to the scale of our DFT code's r²SCAN, and partly on structures that a learned potential relaxed, and DFT didn't."]}, "run_times": {"this_property": ["Our DFT code, r²SCAN DFPT permittivity and Born charges with their ground state (6 atoms, 196 k-points, further k-points of its own for the field's response): 30 s on 4 vCPUs (AMD EPYC).", "Our DFT code, RPA@r²SCAN dielectric matrix at one q-point with its ground state (6 atoms, 4 k-points, 1,143 empty bands, 150 eV screening cutoff): 8 s on 16 vCPUs (AMD EPYC).", "Our DFT code, DD-RSH-CAM single point (6 atoms, 108 k-points): 21 s on 16 vCPUs (AMD EPYC).", "Our DFT code, r²SCAN single point (6 atoms, 108 k-points): 6 s on 4 vCPUs (AMD EPYC).", "Our DFT code, HSE06 single point (6 atoms, 108 k-points): 20 s on 16 vCPUs (AMD EPYC).", "Our DFT code, r²SCAN single point with band energies (6 atoms, 196 k-points, bands at 4 k-points): 6 s on 4 vCPUs (AMD EPYC).", "Our DFT code, r²SCAN DFPT Γ-point phonons, permittivity and Born charges with their ground state (6 atoms, 196 k-points, further k-points of its own for the field's response): 24 s on 16 vCPUs (AMD EPYC).", "pydefect, finite-size charge corrections, 34 runs: 2 to 3 s each on 4 vCPUs, summing to 73 s.", "Its runs, timed or not, include those on the perfect crystal, and the semilocal search for the defect's structures."]}}